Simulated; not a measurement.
{"formula": "AlSb", "space_group": "F-43m", "property": "point defect", "of": {"defect": "Sn on Sb's site"}, "method": {"name": "r²SCAN+rVV10 supercell at one k-point, searched from several starting structures in PBEsol, corrected for its size, and set against HSE06's band edges, with the energies of the states that are stable or nearly so from a larger supercell of 128 atoms", "program": "VASP 6.6.1, with our DFT code for the band edges and the permittivity, and pydefect 0.10.1 for the correction", "known_error": "Twenty-four acceptors' levels were 0.26 eV from measured ones on average, and mostly too deep, and localised holes were up to 0.8 eV too deep; formation energies were 0.5 eV off for Schottky and Frenkel pairs, nearly all in halides, and a like calculation of neutral oxygen vacancies was 0.8 eV off; those tests had no larger supercell, with which 21 acceptors' error fell from 0.22 to 0.16 eV."}, "notes": ["Charges from +1 to −1 were calculated, in a supercell of 54 atoms whose images lie 13.1 Å apart. There, at one mean-value k-point, away from Γ, VASP relaxed seven defect structures with PBEsol, and then, with r²SCAN+rVV10, the best at each charge that the defect held. A relaxation stops, often at its first step in the second functional, once it is predicted to gain under 4 meV more in the first or 8 meV in the second, and that gain is counted. One that runs out of steps may have up to 50 meV left. The size correction (after Kumagai and Oba) uses a static permittivity of 11.4.", "The remaining notes are on the crystal's structure and ground state.", "The gap in r²SCAN+rVV10 is typically 20 to 30% too narrow, by our tests.", "With spin–orbit coupling a gap in r²SCAN+rVV10 is usually too narrow, so it needn't be nearer the real one than the gap without."], "caution": "Some of these results are doubtful; see the notes after them.", "values": {"host_band_gap_eV": 1.76, "stable_charges": [0, -1], "further_charges_may_be_stable": true, "transition_levels": [{"charges": "0/-1", "above_valence_band_eV": 0.28, "below_conduction_band_eV": 1.48}], "formation_energy_with_fermi_level_at_valence_band_top_eV": {"+1": 1.18, "0": 1.03, "-1": 1.32}, "formation_energy_with_fermi_level_in_mid_gap_eV": 0.44, "growth_for_these_energies": {"favours_the_defect": "most", "chemical_potentials_from_elements_at_0_K_eV": {"Sn": 0.0, "Sb": -0.48}, "in_equilibrium_with": ["elemental Al", "elemental Sn"]}, "unpaired_electrons": {"0": 1, "-1": 0}}, "structure": {"cell": {"a": 6.158}, "sites": [["Al", "4a", 0, 0, 0], ["Sb", "4c", 0.25, 0.25, 0.25]], "relaxed_in": "r²SCAN+rVV10", "starting_structure": "a measured one from the Crystallography Open Database"}, "ground_state": {"method": "r²SCAN+rVV10", "program": "our DFT code", "energy_above_hull_meV_per_atom": 0, "magnetic_order": "none"}, "notes_on_the_results": {"notes": ["Aligned by the mean electrostatic potential, HSE06's valence-band top lies 0.21 eV below r²SCAN+rVV10's, and its conduction-band bottom 0.13 eV above r²SCAN+rVV10's, whose gap is 1.42 eV with the supercell's settings. These values leave out spin–orbit coupling, which narrows the ground state's gap by 0.21 eV. Unless it is said below, a deep level stays put while those edges move, so its depth changes by that edge's shift.", "With r²SCAN+rVV10, VASP also relaxed the states that are stable or nearly so in a larger supercell, of 128 atoms whose images lie 17.4 Å apart, and corrected them likewise. That changed their energies by +0.05 eV at +1, +0.05 eV at 0, +0.09 eV at 0 with the hole trapped and 0.00 eV at −1. The results include those changes, while the structures, the relaxation that follows a capture and any other state's energy are the first cell's. Counting from the valence-band top, the first cell alone gave (0/−1) at 0.37 eV.", "At the level (0/−1) the hole is localised on a single Sn (one with 4 Al neighbours), though it is at the point of spreading. Its energy is taken from the orbital that it empties, in the distorted cell with that orbital filled, since r²SCAN would spread it out, and moves with the valence-band top from r²SCAN to HSE06. It isn't known whether the defect can turn positive, since no starting structure put a second hole into the first one's distortion.", "At a charge of −1, it has 4 Al at 2.61 Å, where Sb had 4 Al at 2.67 Å. At a charge of 0 the defect has the localised hole. 33% of its orbital is on one Sn, with 21% in all on two Sb, up to 4.3 Å away. The Sn's 4 bonds to Al, of 2.61 Å, change by between −0.02 and +0.17 Å.", "The following capture's numbers are only for information, and aren't settled, since the carrier is loosely trapped, and in GaN such a one's emission came out 0.8 eV too low. At a charge of 0 the defect can capture an electron from the conduction-band bottom, which frees 1.48 eV. The atoms then move, by 2.1 amu^½ Å in mass-weighted distance, and give 0.33 eV to phonons, so the emission peaks at 1.15 eV. Of that relaxation, 0.03 eV is the correction for the cell's size, mostly for the ions' polarisation beyond it. The motion and its forces are only those within the cell. By the forces that set off that motion, the phonons' mean energy is 35 meV, and so the Huang–Rhys factor is 9.4. That makes the band 0.25 eV wide at half its height in the cold, and 0.33 eV at 300 K. The two states' parabolas cross 1.0 eV up, which is the classical barrier to capture without light. Any error in HSE06's gap passes into these energies.", "With the Fermi level less than 0.44 eV below the conduction-band bottom its energy is below zero, so it would form until it had pushed the Fermi level back.", "At a charge of +1, where it isn't stable, the last carriers may be the band's own, which only so small a cell holds near the defect. At a charge of 0 the hole is no deeper than so loose a carrier can come out too deep, so it may not be localised at all. In GaN, two holes that spread as far over their neighbours as this one still came out about 0.2 eV too deep in the larger supercell. Only the nearest neighbours are listed, so longer bonds may be left out."]}, "run_times": {"this_property": ["Our DFT code, r²SCAN single point, 2 runs (2 atoms): 2 s (6×6×6 k-mesh) and 2 s (9×9×9 k-mesh) on 4 vCPUs (AMD EPYC).", "Our DFT code, r²SCAN single point with band energies, 3 runs (2 atoms): from 2 s (6×6×6 k-mesh, bands at 46 k-points) to 3 s (6×6×6 k-mesh, bands at 19 k-points) on 4 vCPUs (AMD EPYC), summing to 7 s.", "Our DFT code, HSE06 single point with band energies (2 atoms, 6×6×6 k-mesh, bands at 3 k-points): 6 s on 16 vCPUs (AMD EPYC).", "Our DFT code, r²SCAN DFPT Γ-point phonons, permittivity and Born charges with their ground state (2 atoms, 6×6×6 k-mesh, 11×11×11 k-mesh for the density and further k-points of its own for the field's response): 11 s on 4 vCPUs (AMD EPYC).", "pydefect, finite-size charge corrections, 14 runs: 2 to 3 s each on 4 vCPUs, summing to 33 s.", "Its runs, timed or not, include those on the perfect crystal, and any on an element, but not those behind its hull of competing phases."]}}